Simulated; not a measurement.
{"formula": "CaZrGe2O7", "space_group": "C2", "property": "band gap", "method": {"name": "HSE06, without phonons or spin–orbit coupling, but for the values that name the coupling", "program": "dft"}, "values": {"band_gap_eV": 6.0, "gap_type": "direct", "valence_top_at": "Γ", "conduction_bottom_at": "Γ", "least_direct_gap_eV": 6.0, "band_gap_with_spin_orbit_eV": 6.0}, "structure": {"cell": {"a": 7.001, "b": 8.818, "c": 4.885, "beta": 101.56}, "sites": [["Ca", "2a", 0, 0, 0], ["Zr", "2a", 0, 0.6059, 0], ["Ge", "4c", 0.22, 0.283, 0.4196], ["O", "2b", 0, 0.2141, 0.5], ["O", "4c", 0.1106, 0.7922, 0.2686], ["O", "4c", 0.1903, 0.452, 0.2293], ["O", "4c", 0.2313, 0.6352, 0.7955]], "relaxed_in": "r²SCAN", "starting_structure": "a calculated one from the Open Quantum Materials Database"}, "ground_state": {"method": "r²SCAN", "program": "dft", "energy_above_hull_meV_per_atom": 5, "band_gap_eV": 4.86, "magnetic_order": "none"}, "notes_on_the_results": {"notes": ["Spin–orbit coupling doesn't change the gap in r²SCAN on this structure, and so is taken not to change HSE06's."], "on_the_method": {"known_error": "In our tests on crystals other than halides to which it gave 4 to 6 eV, HSE06 missed 14 measured band gaps by 0.4 eV on average, nearly always too narrow, and 28 edges of absorption by as much, either way."}}, "run_times": {"this_property": ["HSE06 single point with band energies (11 atoms, 36 k-points, bands at 6 k-points): 15 s on 16 vCPUs (AMD EPYC).", "r²SCAN+SOC single point with band energies (11 atoms, 75 k-points, with a search for the band edges over many further k-points): 26 s on 16 vCPUs (AMD EPYC).", "Together these used 11 vCPU-minutes.", "Of these, the runs added for a study of the band edges with spin–orbit coupling (methods run: r²SCAN+SOC) used 6.9 vCPU-minutes.", "A calculation may also rest on runs that weren't added for it."]}}